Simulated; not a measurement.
{"formula": "CaSnO3", "space_group": "Pnma", "property": "the thermal expansion, the Grüneisen parameter, and the volume and bulk modulus when warm", "method": {"name": "quasi-harmonic phonons, starting from the crystal as relaxed in r²SCAN", "program": "The DFT code; the learned potential PET-OMAD; the learned potential PET-MAD; the learned potential PET-OMat", "settings": {"functional": "PBEsol", "axes": false}, "run_in": "PBEsol", "by_quantity": ["bulk modulus: PBEsol, Reuss's bound at 300 K, on the crystal relaxed again in that", "Grüneisen parameter: PBEsol, quasi-harmonic to first order, at 300 K, on the crystal relaxed again in that", "heat capacity: PBEsol, quasi-harmonic to first order, at constant pressure, with the electrons' part, if any, at 300 K, on the crystal relaxed again in that", "linear thermal expansion: PBEsol, quasi-harmonic to first order, at 300 K, on the crystal relaxed again in that; a mean over directions", "mean linear thermal expansion: PBEsol, quasi-harmonic to first order, on the crystal relaxed again in that; a mean over directions"], "in_general": "Phonons at a few wavevectors are calculated with the crystal pulled and pushed, after relaxing it in the chosen functional. Grüneisen's relation gives the expansion, at the volume of 0 K. Further anharmonicity and magnetic disorder are left out. For 50 simple crystals at 300 K, PBEsol and r²SCAN were typically 5–10% off measurement, and one time in ten a quarter off (Adachi, 2009; Corruccini and Gniewek, 1961; others). The DFT code gives the forces and stresses. Our own scripts take the compliance and the phonons by finite differences, and sum over the modes. Learned potentials, on structures that they relaxed, usually guide the choice of wavevectors and swelling.", "caveats": ["Learned potentials only chose its wavevectors and screened its stability.", "This first-order formula was chosen here over the full quasi-harmonic one because it matched measured expansions better, and this crystal may have been among those compared."]}, "caution": "Some of these results are doubtful; see the notes after them.", "values": {"mean_linear_thermal_expansion_at_300_K_by_PBEsol_in_10⁻⁶/K": 8.9, "mean_linear_thermal_expansion_from_300_to_1000_K_by_PBEsol_in_10⁻⁶/K": 10.4, "mean_Grüneisen_parameter_at_300_K_by_PBEsol": 1.51, "thermal_pressure_coefficient_at_300_K_by_PBEsol_in_MPa/K": 4.03, "Reuss_bulk_modulus_at_300_K_by_PBEsol_in_GPa": "148.9 (and 156.0 at 0 K without vibrations)", "heat_capacity_at_constant_pressure_at_300_K_by_PBEsol_in_J/(K·mol_of_atoms)": 20.3, "volume_at_300_K_with_vibrations_by_PBEsol_in_Å³_per_atom": "12.51 (and 12.35 without them)", "mean_linear_thermal_expansion_at_300_K_in_the_full_quasi-harmonic_approximation_by_PBEsol_in_10⁻⁶/K": 9.2, "share_of_the_positive_part_of_the_expansion_at_300_K_that_modes_with_a_negative_Grüneisen_parameter_cancel_by_PBEsol_in_%": 0}, "structure": {"cell": {"a": 5.684, "b": 7.894, "c": 5.513}, "sites": [["Ca", "4c", 0.0533, 0.25, 0.4859], ["Sn", "4a", 0, 0, 0], ["O", "4c", 0.4614, 0.25, 0.6036], ["O", "8d", 0.2013, 0.5543, 0.6979]], "relaxed_in": "r²SCAN", "starting_structure": "a measured one from the Crystallography Open Database"}, "notes_on_the_results": {"notes": ["Thermal expansion, quasi-harmonic to first order, in the DFT code with PBEsol, after relaxing the crystal again in that method, to 12.35 Å³ per atom. The phonons are frozen waves at one special wavevector, in a supercell of 40 atoms, with the crystal pulled and pushed by up to 0.8%. The wavevectors were chosen by the learned potentials PET-OMAD and PET-MAD, which give 9.1 and 7.9 × 10⁻⁶/K for the mean coefficient, on structures that the potentials relaxed and DFT didn't. In our tests such a set typically missed a denser one's mean coefficient by 1%, and one time in ten by 4%.", "At 300 K the mean linear coefficient is 8.9 × 10⁻⁶/K. The mean coefficient is 3.6 at 100 K, 7.2 at 200 K, 9.7 at 400 K, 10.2 at 500 K, 10.6 at 700 K, 10.9 at 1000 K and 11.0 at 1300 K, and averages 10.4 from 300 to 1000 K. The modes and the stiffness are kept as at 0 K, so a real crystal's coefficient usually rises further when hot.", "At 300 K the coefficient is the mean Grüneisen parameter, 1.51, times the heat capacity, 2.68 J/(K cm³), over three times the bulk modulus, 151.5 GPa by Reuss's bound, all at the volume that zero-point motion gives at 0 K. The first two multiply to the thermal pressure coefficient, by which the pressure rises at fixed volume: 4.03 MPa/K. The full quasi-harmonic approximation, which lets the crystal soften as it swells and here, as a simplification, takes each frequency as a straight line in the strain, gives 9.2 × 10⁻⁶/K, and in insulators tends to overshoot.", "The lowest third of the modes, at 148 cm⁻¹ on average and with 36% of their kinetic energy on Sn, have a Grüneisen parameter of 1.49, and add 3.5 × 10⁻⁶/K to the mean coefficient. For the middle third (290 cm⁻¹, 51% on O) those are 1.45 and 3.0, and for the highest (525 cm⁻¹, 95% on O) 1.63 and 2.4. In our test, a finer set of wavevectors typically moved such a parameter by under 0.1, but by up to 0.4, and a frequency by up to 6%. No mode at these wavevectors has a negative Grüneisen parameter.", "Zero-point motion changes the static crystal's volume by +0.79%, and warming to 300 K by a further +0.45%, which makes 12.51 Å³ per atom. That takes the bulk modulus from the static crystal's 156.0 GPa to 148.9. The heat capacity at 300 K is 20.1 J/(K·mol of atoms) at constant volume, and 20.3 at constant pressure.", "The calculated modes' frequencies follow, in cm⁻¹ at the volume of 0 K, with each one's Grüneisen parameter under an even pressure in brackets. At q = (0, 1/2, 1/2): 2 × 104 (0.86), 2 × 107 (0.44), 2 × 111 (1.12), 2 × 120 (2.40), 2 × 139 (1.89), 2 × 143 (1.07), 2 × 168 (1.71), 2 × 188 (2.38), 2 × 195 (1.33), 2 × 204 (1.72), 2 × 227 (1.35), 2 × 233 (1.51), 2 × 241 (1.80), 2 × 262 (1.52), 2 × 275 (1.01), 2 × 288 (1.21), 2 × 318 (0.94), 2 × 332 (1.04), 2 × 359 (1.92), 2 × 361 (2.22), 2 × 387 (1.56), 2 × 393 (1.63), 2 × 469 (1.23), 2 × 472 (1.26), 2 × 530 (2.01), 2 × 540 (1.90), 2 × 540 (1.95), 2 × 552 (1.87), 2 × 684 (1.45), 2 × 685 (1.43). Here q is in the reciprocal axes of the conventional cell.", "In DFT the crystal is stable at the wavevectors that were calculated, near the volume that zero-point motion gives it, and hasn't been tested elsewhere. It is stable throughout the zone in the learned potentials PET-OMAD, PET-MAD and PET-OMat, on structures that the potentials relaxed and DFT didn't. Left out are defects, melting and other changes of phase, and any anharmonicity beyond the modes' shift with strain."], "on_the_method": {"caveats": ["The wavevectors were chosen by the learned potentials PET-OMAD and PET-MAD, which give 9.1 and 7.9 × 10⁻⁶/K for the mean coefficient, on structures that the potentials relaxed and DFT didn't. In our tests such a set typically missed a denser one's mean coefficient by 1%, and one time in ten by 4%.", "For the middle third (290 cm⁻¹, 51% on O) those are 1.45 and 3.0, and for the highest (525 cm⁻¹, 95% on O) 1.63 and 2.4. In our test, a finer set of wavevectors typically moved such a parameter by under 0.1, but by up to 0.4, and a frequency by up to 6%."]}}, "run_times": {"this_calculation": ["PBEsol single point, 26 runs (20 atoms): from 7 s (96 k-points) to 26 s (150 k-points) on 4 vCPUs, summing to 5.5 min.", "PBEsol single point, 16 runs (40 atoms, 36 k-points): 11 to 41 s each on 16 vCPUs, summing to 5.4 min.", "PBEsol relaxation (20 atoms, 36 k-points, 5 steps): 18 s on 4 vCPUs (Intel Xeon).", "The learned potential PET-OMAD, relaxation, and quasi-harmonic phonons in supercells (20-atom unit cell): 72 s on 4 vCPUs (Intel Xeon).", "The learned potential PET-MAD, relaxation, and quasi-harmonic phonons in supercells (20-atom unit cell): 98 s on 4 vCPUs (Intel Xeon).", "The learned potential PET-OMat, relaxation, and quasi-harmonic phonons in supercells (20-atom unit cell): 73 s on 4 vCPUs (Intel Xeon).", "Together these used 2.1 vCPU-hours."]}}